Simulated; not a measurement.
{"material": "amorphous SiO₂/largely crystalline HfO₂ with an oxide layer of 75% Dy and 25% Y", "family": "dipole layers between amorphous silica and largely crystalline hafnia", "design": {"dopant": "Y", "codopant": "Dy", "share": 75}, "added_cations_1e14_per_cm2": {"Dy": 5.44, "Y": 1.81}, "method": "Learned potentials made this structure. NEP89 quenched the two films, and PET-MAD relaxed them, and then, with every mass set to 25 u, melted the middle of the stack at 5000 K, held it at 3200 K for 4.5 ps, cooled it to 1400 K in 9 ps and then to 100 K, and relaxed it. r²SCAN in our DFT code at 500 eV (PAW, Γ point, dipole correction) then relaxed it for up to 12 steps, towards 0.12 eV/Å. Atoms tagged 0 stayed where the potentials put them, and those tagged 2 moved as one body. The undoped stacks' and crystalline oxides' values were calculated beforehand in our DFT code, with the same PAW files. A threshold shift is the vacuum step of a blank, which is the same stack with a layer of HfO₂, less this stack's. The learned potential is poor for open 4f shells, so it melted Y in place of Dy, and only the DFT relaxation tells the two apart. There Dy is trivalent, with its 4f electrons held in the core, so their levels are left out of the gap.", "check_against_measurements": "This method missed its check: for six elements, differences between mean shifts were 0.32 V off, where 0.25 was allowed and predicting no change gives 0.44. That supports a large change's direction, and not its size. The other quantities are unchecked. Measured with Dy alone, in other stacks: about −0.25 V from a 1 nm cap, of which an unknown share reached the interface (Van Elshocht et al., Journal of Vacuum Science and Technology B 27, 209, 2009). Measured with Y alone, in other stacks: −0.14 V for 0.1 nm of its oxide, and −0.22 V for 0.7 nm (Zheng et al., IEEE Transactions on Electron Devices, 2022).", "limits": "There is no silicon channel, gate metal or fixed charge, and the layer was put at the interface by hand. The potentials have no explicit long-range electrostatics. PET-MAD's energies favour large dipoles more than r²SCAN's do, so it probably exaggerates differences between layers. The slab's free faces can set its gap. The melt's height is fixed by an assumed volume for each oxide, which the added thickness mostly repeats.", "note": "This is one small glass. Its step scatters from glass to glass by 0.6 to 1.2 V, depending on the layer, so only the mean of many is a prediction. A state's shares are as our DFT code divides it among the atoms, and another division would give other shares.", "caution": "Some of these results are doubtful; see the notes after them.", "zero_of_the_shifts": "The blank only adds HfO₂ to HfO₂, which should shift nothing, yet its vacuum step lies 0.26 ± 0.05 V from that of the stack with no layer, for an unknown cause. So the zero of these shifts is unsure by about that much, and those from the blank were mostly more negative than the measured ones.", "threshold_shift_of_all_cells_V": {"mean": -0.321, "standard_error": 0.068, "cells": 128, "mean_from_the_stack_with_no_layer": -0.056}, "r2SCAN": {"vacuum_step_hafnia_less_silica_eV": -2.01, "slab_gap_eV": 3.719, "highest_filled_state_shares": {"O": 0.95, "Si": 0.02, "Hf": 0.0, "Dy": 0.02, "Y": 0.0}, "lowest_empty_state_shares": {"O": 0.42, "Si": 0.0, "Hf": 0.56, "Dy": 0.02, "Y": 0.0}, "threshold_shift_V": 1.463, "largest_force_left_eV_per_angstrom": 0.214, "dopants": {"Dy": {"effective_coordination_number": 5.33, "oxygen_bond_angstrom": 2.255, "share_of_its_oxygens_on_Si": 0.56, "share_of_its_oxygens_on_Hf": 0.48}, "Y": {"effective_coordination_number": 5.54, "oxygen_bond_angstrom": 2.264, "share_of_its_oxygens_on_Si": 0.7, "share_of_its_oxygens_on_Hf": 0.1}}, "Si_O_Si_bridges": 39, "oxygens_on_one_Si": 18, "O_O_bonds": 0}, "structure_from_the_learned_potentials": {"cell_angstrom": [10.5, 10.5, 29.0], "elements": "O O Si Si O O O O O Si O O O Si Si Si O O Si O Si O O Si O Si O Si O O O O O O O Si Si O Si O Si Si Si O O O Si Si O Si O O O O Si O O Si O O O O O O Si O O O O O Si O Hf O O O O Hf Hf Hf O O O O O Hf O Hf O Hf O O O O Hf Hf O O Hf O O O Hf Hf Hf O O O O Hf O O Hf O O Hf Hf O O O O O O O O Hf O Hf O O O O Hf O O O Hf Hf O Hf O O Hf O O O O O O Dy Y O Y Dy O O Dy O Dy Dy Dy O O O", "tags": "01011100010100111110101100111011011000000010000101000001101110110101001122121222111121212111222212121112122211222112112212211112111212212221121211111111111111111111", "positions_angstrom": [[4.548, 9.423, 6.299], [9.647, 3.604, 9.412], [1.286, 8.733, 8.908], [1.513, 1.012, 9.885], [4.845, 0.955, 13.734], [3.102, 0.905, 10.301], [8.358, 1.677, 8.47], [8.595, 7.397, 7.763], [8.01, 4.345, 7.575], [5.295, 6.822, 9.954], [7.079, 8.586, 5.81], [1.197, 9.887, 10.081], [4.397, 6.359, 8.686], [4.321, 5.8, 7.19], [6.979, 8.658, 11.321], [4.478, 8.332, 16.416], [7.993, 8.746, 10.03], [7.423, 2.424, 13.38], [10.474, 3.518, 10.789], [0.946, 1.65, 8.452], [8.199, 7.258, 9.335], [2.76, 8.645, 8.221], [5.854, 1.2, 9.666], [4.811, 5.872, 12.742], [8.089, 6.135, 5.583], [7.242, 4.876, 6.23], [6.772, 9.885, 12.391], [4.352, 1.89, 9.835], [4.198, 9.382, 17.727], [6.336, 0.711, 5.328], [5.437, 8.368, 10.639], [4.636, 5.993, 11.142], [6.229, 2.314, 7.367], [7.404, 7.415, 12.192], [3.684, 4.831, 13.25], [0.662, 1.818, 6.841], [0.393, 9.435, 6.234], [3.767, 2.085, 8.301], [6.037, 2.273, 5.769], [2.039, 2.406, 6.265], [8.977, 3.139, 8.038], [6.831, 1.205, 8.367], [0.735, 9.156, 15.606], [0.237, 0.528, 5.935], [6.647, 10.227, 7.746], [4.456, 2.57, 5.628], [3.451, 2.866, 6.884], [0.711, 7.208, 13.515], [1.895, 8.942, 5.792], [0.262, 6.433, 10.52], [9.952, 2.892, 6.756], [6.951, 3.549, 5.258], [3.434, 4.455, 7.166], [9.718, 8.455, 5.64], [8.378, 7.651, 6.175], [4.529, 2.98, 10.956], [0.818, 2.111, 10.896], [3.227, 8.516, 6.647], [0.826, 7.212, 11.857], [0.837, 4.914, 10.695], [9.886, 10.091, 15.402], [3.613, 6.975, 6.319], [6.182, 5.046, 13.116], [6.779, 6.487, 9.424], [6.135, 9.835, 6.249], [9.163, 6.36, 10.294], [0.512, 7.299, 9.085], [8.801, 4.534, 14.509], [0.296, 9.447, 7.847], [5.799, 5.492, 6.624], [8.837, 3.236, 13.54], [1.72, 10.349, 16.31], [1.352, 0.11, 22.213], [5.187, 8.864, 21.733], [8.916, 2.037, 17.824], [10.483, 0.113, 23.685], [1.018, 6.964, 20.096], [9.189, 1.859, 23.313], [1.351, 7.11, 22.211], [9.189, 8.858, 23.315], [3.811, 7.233, 19.408], [9.206, 10.437, 19.234], [3.852, 0.094, 19.894], [1.527, 8.852, 18.57], [5.232, 7.113, 23.692], [7.382, 6.93, 17.862], [8.044, 0.109, 23.741], [4.855, 5.408, 19.546], [2.464, 1.86, 21.929], [10.124, 5.393, 19.577], [1.067, 1.736, 18.188], [6.284, 5.164, 18.143], [10.484, 7.112, 23.686], [8.043, 3.61, 23.74], [3.936, 8.858, 23.316], [6.6, 7.11, 22.218], [6.327, 3.55, 20.122], [10.436, 5.365, 21.728], [2.436, 0.125, 18.448], [7.712, 1.86, 21.929], [4.63, 9.402, 15.229], [9.099, 7.283, 19.239], [7.593, 3.598, 18.513], [1.351, 3.61, 22.212], [5.223, 8.88, 19.568], [8.043, 7.109, 23.742], [5.232, 0.112, 23.69], [7.712, 5.361, 21.928], [3.17, 7.35, 16.33], [4.918, 1.888, 19.643], [7.714, 8.859, 21.929], [5.232, 3.612, 23.692], [3.936, 5.359, 23.318], [8.825, 5.117, 17.919], [9.015, 3.57, 19.95], [3.936, 1.858, 23.318], [7.526, 0.333, 18.062], [3.585, 1.824, 17.912], [10.437, 8.864, 21.729], [5.186, 5.364, 21.734], [6.258, 7.07, 20.041], [10.483, 3.611, 23.684], [2.791, 3.61, 23.74], [4.571, 3.22, 15.289], [1.037, 3.632, 19.95], [10.171, 1.831, 19.63], [3.454, 5.188, 17.861], [6.601, 0.109, 22.218], [8.217, 6.953, 16.124], [6.396, 0.239, 19.987], [7.073, 0.425, 16.077], [2.792, 0.109, 23.74], [2.226, 6.998, 18.087], [10.436, 1.864, 21.727], [2.465, 8.86, 21.925], [1.076, 0.206, 20.14], [9.188, 5.36, 23.314], [6.6, 3.61, 22.218], [5.185, 1.865, 21.734], [2.293, 3.554, 18.268], [5.685, 7.344, 16.75], [2.79, 7.109, 23.739], [10.368, 8.79, 19.69], [2.464, 5.36, 21.927], [0.538, 7.825, 16.545], [6.253, 1.982, 18.046], [9.672, 7.15, 13.973], [1.644, 3.499, 16.264], [9.514, 3.582, 12.094], [3.191, 4.939, 15.336], [8.037, 0.397, 14.156], [6.924, 8.934, 18.315], [5.19, 3.014, 13.041], [4.88, 1.221, 15.916], [1.325, 8.656, 14.119], [1.36, 5.979, 14.387], [7.567, 6.453, 14.025], [9.687, 2.032, 14.274], [10.115, 5.847, 15.925], [0.292, 1.658, 16.093], [4.582, 9.456, 13.051], [0.915, 5.425, 17.984], [4.829, 7.288, 13.522], [3.789, 3.605, 19.794]]}, "structure_after_r2SCAN": {"cell_angstrom": [10.5, 10.5, 29.0], "elements": "O O Si Si O O O O O Si O O O Si Si Si O O Si O Si O O Si O Si O Si O O O O O O O Si Si O Si O Si Si Si O O O Si Si O Si O O O O Si O O Si O O O O O O Si O O O O O Si O Hf O O O O Hf Hf Hf O O O O O Hf O Hf O Hf O O O O Hf Hf O O Hf O O O Hf Hf Hf O O O O Hf O O Hf O O Hf Hf O O O O O O O O Hf O Hf O O O O Hf O O O Hf Hf O Hf O O Hf O O O O O O Dy Y O Y Dy O O Dy O Dy Dy Dy O O O", "tags": "01011100010100111110101100111011011000000010000101000001101110110101001122121222111121212111222212121112122211222112112212211112111212212221121211111111111111111111", "positions_angstrom": [[4.548, 9.423, 6.299], [9.678, 3.586, 9.389], [1.286, 8.733, 8.908], [1.508, 1.003, 9.877], [5.117, 0.89, 13.59], [3.111, 0.852, 10.293], [8.358, 1.677, 8.47], [8.595, 7.397, 7.763], [8.01, 4.345, 7.575], [5.286, 6.813, 9.926], [7.079, 8.586, 5.81], [1.177, 9.882, 10.089], [4.397, 6.359, 8.686], [4.321, 5.8, 7.19], [6.946, 8.577, 11.206], [4.016, 8.326, 16.064], [8.017, 8.705, 9.983], [7.163, 2.575, 12.981], [10.491, 3.521, 10.763], [0.946, 1.65, 8.452], [8.187, 7.204, 9.306], [2.76, 8.645, 8.221], [5.851, 1.224, 9.674], [4.606, 5.962, 12.698], [8.089, 6.135, 5.583], [7.242, 4.876, 6.23], [6.706, 9.77, 12.278], [4.336, 1.879, 9.811], [3.782, 9.355, 17.411], [6.336, 0.711, 5.328], [5.398, 8.386, 10.515], [4.563, 6.022, 11.093], [6.229, 2.314, 7.367], [7.283, 7.252, 11.974], [3.396, 5.021, 13.16], [0.662, 1.818, 6.841], [0.393, 9.435, 6.234], [3.767, 2.085, 8.301], [6.037, 2.273, 5.769], [2.039, 2.406, 6.265], [8.977, 3.139, 8.038], [6.831, 1.205, 8.367], [0.25, 9.112, 15.442], [0.237, 0.528, 5.935], [6.647, 10.227, 7.746], [4.456, 2.57, 5.628], [3.451, 2.866, 6.884], [0.393, 7.159, 13.426], [1.895, 8.942, 5.792], [0.228, 6.384, 10.456], [9.952, 2.892, 6.756], [6.951, 3.549, 5.258], [3.434, 4.455, 7.166], [9.718, 8.455, 5.64], [8.378, 7.651, 6.175], [4.398, 3.007, 10.901], [0.84, 2.11, 10.903], [3.227, 8.516, 6.647], [0.666, 7.188, 11.808], [0.877, 4.897, 10.642], [9.415, 10.039, 15.202], [3.613, 6.975, 6.319], [5.89, 5.07, 13.188], [6.755, 6.46, 9.378], [6.135, 9.835, 6.249], [9.146, 6.25, 10.196], [0.512, 7.299, 9.085], [8.418, 4.576, 14.332], [0.296, 9.447, 7.847], [5.799, 5.492, 6.624], [8.569, 3.318, 13.328], [1.226, 10.293, 16.161], [0.768, 0.028, 21.934], [4.603, 8.782, 21.455], [8.397, 1.962, 17.579], [9.9, 0.032, 23.407], [0.479, 6.871, 19.831], [8.605, 1.778, 23.034], [0.767, 7.028, 21.933], [8.605, 8.777, 23.037], [3.327, 7.17, 19.087], [8.721, 10.327, 18.919], [3.344, 0.01, 19.632], [1.148, 8.766, 18.43], [4.648, 7.031, 23.413], [6.883, 6.887, 17.598], [7.46, 0.028, 23.462], [4.347, 5.325, 19.258], [1.88, 1.778, 21.65], [9.59, 5.313, 19.309], [0.56, 1.691, 17.979], [5.759, 5.116, 17.825], [9.901, 7.031, 23.407], [7.46, 3.529, 23.461], [3.352, 8.777, 23.038], [6.017, 7.028, 21.939], [5.766, 3.503, 19.826], [9.853, 5.284, 21.45], [1.915, 0.075, 18.203], [7.128, 1.779, 21.651], [3.954, 9.449, 14.893], [8.583, 7.199, 18.987], [7.067, 3.53, 18.235], [0.768, 3.528, 21.933], [4.68, 8.804, 19.292], [7.459, 7.028, 23.464], [4.648, 0.03, 23.412], [7.129, 5.279, 21.65], [2.775, 7.266, 16.076], [4.386, 1.821, 19.361], [7.131, 8.778, 21.651], [4.649, 3.53, 23.413], [3.352, 5.278, 23.039], [8.318, 5.016, 17.655], [8.447, 3.489, 19.697], [3.353, 1.777, 23.04], [7.014, 0.235, 17.846], [3.075, 1.764, 17.672], [9.853, 8.783, 21.45], [4.602, 5.283, 21.456], [5.721, 6.969, 19.781], [9.9, 3.53, 23.405], [2.207, 3.529, 23.461], [4.034, 3.028, 15.017], [0.472, 3.562, 19.705], [9.624, 1.757, 19.364], [2.961, 5.103, 17.593], [6.017, 0.027, 21.94], [7.927, 7.006, 16.012], [5.871, 0.193, 19.722], [6.595, 0.295, 15.896], [2.208, 0.028, 23.462], [1.728, 6.941, 17.776], [9.853, 1.783, 21.448], [1.881, 8.779, 21.647], [0.52, 0.133, 19.875], [8.604, 5.278, 23.035], [6.016, 3.529, 21.939], [4.601, 1.784, 21.455], [1.76, 3.49, 18.042], [5.331, 7.423, 16.283], [2.207, 7.028, 23.46], [9.889, 8.692, 19.403], [1.88, 5.279, 21.649], [0.121, 7.788, 16.422], [5.728, 1.905, 17.764], [9.35, 7.108, 13.843], [1.156, 3.41, 16.042], [9.497, 3.649, 12.031], [2.743, 4.819, 15.178], [7.493, 0.545, 13.918], [6.41, 8.84, 18.127], [4.966, 3.072, 12.96], [4.455, 1.066, 15.74], [0.943, 8.609, 14.03], [0.982, 5.899, 14.289], [7.205, 6.599, 13.947], [9.26, 2.053, 14.116], [9.7, 5.748, 15.737], [-0.188, 1.584, 15.889], [4.472, 9.51, 12.745], [0.43, 5.338, 17.746], [4.802, 7.429, 13.356], [3.24, 3.537, 19.545]]}, "notes_on_the_results": {"known_limit": "Where our DFT code holds a lanthanide's 4f shell in the core, it uses pslibrary's PAW files with an added f projector. That projector was set by agreement with VASP, so a repeat in VASP isn't wholly independent. "}, "run_times": ["melt and quench of 2 cells with the learned potential PET-MAD, 64 runs (164 atoms): 2,912 to 4,964 s each on 4 vCPUs (AMD EPYC, Intel Xeon).", "r²SCAN relaxation in our DFT code, 128 runs (164 atoms): 131 to 1,145 s each on 16 vCPUs (AMD EPYC, Intel Xeon).", "HSE06 single point in our DFT code, 4 runs (164 atoms): 548 to 1,209 s each on 16 vCPUs (AMD EPYC, Intel Xeon)."]}